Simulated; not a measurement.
{"formula": "Y5NiAg4", "space_group": "P4/mmm", "property": "Bader charges", "method": {"name": "r²SCAN, with Bader's analysis of the density", "program": "our DFT code", "known_error": "In our tests on over 100 crystals, our DFT code's and VASP's mean charges of an element differed by 0.01 e in the median, and by about 0.3 e at most, in perchlorates, where our DFT code's match a calculation with all the electrons."}, "notes": ["Sites are numbered by element in the order of the structure's list, and are given only where an element's atoms differ by 0.05 e or more.", "A Bader charge is not an oxidation state: in a salt it's usually smaller, and in an alloy it also counts how the atoms share the space.", "Our own script averages the atoms' charges, and gives any maximum of the density on a bond between two like atoms of a non-metal or metalloid to those atoms.", "Electrons between the atoms, as in an electride, count as an atom's unless the density has a maximum there."], "values": {"mean_charges_e": {"Y": 1.57, "Ni": -1.67, "Ag": -1.54}, "charges_of_unlike_sites_e": {"Ag1": -1.58, "Ag2": -1.5}, "mean_basin_volumes_Å3": {"Y": 16.9, "Ni": 25.4, "Ag": 29.7}}, "structure": {"cell": {"a": 3.543, "c": 18.217}, "sites": [["Y", "1a", 0, 0, 0], ["Y", "2g", 0, 0, 0.2048], ["Y", "2g", 0, 0, 0.4112], ["Ni", "1d", 0.5, 0.5, 0.5], ["Ag", "2h", 0.5, 0.5, 0.1021], ["Ag", "2h", 0.5, 0.5, 0.307]], "relaxed_in": "r²SCAN", "starting_structure": "a calculated one from the Alexandria database"}, "ground_state": {"method": "r²SCAN", "program": "our DFT code", "energy_above_hull_meV_per_atom": 21, "magnetic_order": "none"}, "run_times": {"this_property": ["Our DFT code, r²SCAN single point with Bader charges (10 atoms, 392 k-points): 39 s on 4 vCPUs (AMD EPYC)."]}}